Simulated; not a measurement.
{"formula": "TiN", "space_group": "Fm-3m", "property": "relaxed structure and ground state", "method": {"name": "PBE+D3", "program": "dft", "in_general": "The crystal is relaxed with density functional theory in a plane-wave PAW code, using PBE+D3, with spin. That is PBE, a GGA functional, with the D3(BJ) correction for dispersion forces. DFT starts from a learned potential's guess (PET-MAD or PET-OMat) where that lies near the starting structure, and from the starting structure too where the guess goes far. A few collinear magnetic orders are tried wherever a moment survives, and the relaxation keeps the starting symmetry unless such an order lowers it. All this is at 0 K, for perfectly ordered crystals, without zero-point energy, spin–orbit coupling or a Hubbard U."}, "structure": {"cell": {"a": 4.206}, "sites": [["Ti", "4a", 0, 0, 0], ["N", "4b", 0.5, 0.5, 0.5]], "relaxed_in": "PBE+D3", "starting_structure": "a measured one from the Crystallography Open Database", "before_relaxation": {"space_group": "Fm-3m", "cell": {"a": 4.238}, "sites": [["Ti", "4a", 0, 0, 0], ["N", "4b", 0.5, 0.5, 0.5]]}}, "values": {"volume_Å3_per_atom": 9.3, "density_g_per_cm3": 5.53, "formation_energy_eV_per_atom": -1.868, "band_gap_eV": 0.0, "magnetic_order": "none"}, "measured": ["Measured at an unlisted temperature: a = 4.238 Å (Acta Chemica Scandinavica, 1954; COD 1100036). The relaxed volume is 2.2% smaller."], "notes_on_the_results": {"notes": ["Relaxed TiN: space group Fm-3m, 2 atoms in the primitive cell, 9.30 Å³ per atom, 5.53 g/cm³", "Neighbours: Ti has 6 N at 2.10 Å and 12 Ti at 2.97 Å [TiN₆ octahedron]. N has 6 Ti at 2.10 Å.", "Formation energy: −1.868 eV per atom, from ω-Ti (space group P6/mmm; PBE+D3 puts this form 15 meV per atom lower than hcp Ti) and N₂ molecules.", "Magnetism: no moments. No lower state came from starting with parallel spins.", "Band gap (PBE+D3): none, so it is a metal. The density of states at the Fermi level, averaged over about 0.1 eV, is 0.41 per eV per atom."]}, "run_times": {"this_calculation": ["PBE+D3 single point, 4 runs (2 atoms): from 1 s (14×14×14 k-mesh, light settings) to 2 s (14×14×14 k-mesh, spin-polarised, light settings) on 4 vCPUs (Intel Xeon), summing to 6 s.", "PBE+D3 relaxation, 2 runs (2 atoms): 4 s (17×17×17 k-mesh, 5 steps) and 5 s (22×22×22 k-mesh, 3 steps) on 4 vCPUs (Intel Xeon).", "PBE+D3 single point with band energies (2 atoms, 13×13×13 k-mesh, bands at 332 k-points): 3 s on 4 vCPUs (Intel Xeon).", "s-dftd3, D3 dispersion energies at several volumes (2 atoms): 1 s on 4 vCPUs (AMD EPYC).", "Together these used 76 vCPU-seconds."]}}